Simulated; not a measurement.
{"formula": "TlFeSe2", "space_group": "C2/m", "property": "phonon spectrum", "method": {"name": "harmonic phonons by finite displacements in r²SCAN+rVV10", "program": "The DFT code for the forces and phonopy 4.13 for the interpolation, with our own scripts for the force constants and sums", "known_error": "In our tests of r²SCAN on magnetic insulators, mostly with a U, the highest optical frequency at Γ, without any longitudinal shift, was typically 1% from the measured one and at worst 35% (17 crystals), and the entropy, which lacks the spins' part, up to 22% too low (4)."}, "notes": ["The force constants are from frozen waves at 6 distinct wavevectors, on a superlattice that is at least 11 Å across.", "The LO–TO splitting is from Born charges and ε∞ found by perturbation theory with PBEsol+U, on the crystal as relaxed in PBEsol+U, with a U of 3.5 eV on Fe, so the longitudinal modes and the highest frequency are less sure than the rest.", "The sums over the modes are given whether or not the crystal survives to each temperature, and leave out anharmonicity, thermal expansion and the spins' part.", "An instability between the calculated wavevectors could be missed, as could a weak one to a uniform strain.", "The Debye temperature is that of a Debye spectrum with the same mean frequency, and can lie far from the usual one, which rests on the sound waves.", "The dispersion's lines are in the reciprocal axes of the conventional cell, and run from Γ up to the wave that doubles the primitive cell. A point with * is interpolated, which is least sure for the lowest branches, and can make a real mode imaginary. At ζ = 0 the longitudinal modes have their shift for that direction.", "Wavevectors q are in the reciprocal axes of the conventional cell.", "The vibrations are calculated without spin–orbit coupling, which can shift them with such heavy atoms.", "The remaining notes are on the crystal's structure and ground state.", "r²SCAN's large moments can open a gap in a chalcogenide or pnictide of Fe, Co or Ni that is really a metal, as FeSe is, though a real gap may also be over twice as wide.", "r²SCAN+rVV10 can choose the wrong magnetic order, or give one to a crystal that really has none."], "structure": {"cell": {"a": 12.041, "b": 5.539, "c": 7.12, "beta": 119.16}, "sites": [["Tl", "4i", 0.1744, 0, 0.632], ["Fe", "4g", 0, 0.2486, 0], ["Se", "4i", 0.1771, 0, 0.0895], ["Se", "4i", 0.4592, 0, 0.7075]], "relaxed_in": "r²SCAN+rVV10", "starting_structure": "a measured one from the Crystallography Open Database"}, "values": {"has_imaginary_modes": false, "highest_frequency_cm-1": 314, "optical_frequencies_at_gamma_cm-1": [32, 35, 39, 40, 46, 56, 68, 82, 94, 98, 99, 103, 155, 164, 216, 233, 237, 246, 290, 294, 309], "frequencies_at_zone_boundary_cm-1": {"q = (1/2, 1/2, 1/2)": [11, 22, 29, 32, 40, 46, 56, 62, 68, 75, 87, 89, 104, 106, 111, 115, 191, 192, 244, 245, 276, 281, 288, 289], "q = (1, 0, 1/2)": [13, 22, 28, 32, 35, 39, 46, 59, 72, 74, 83, 87, 98, 104, 108, 151, 166, 210, 232, 235, 247, 294, 299, 307], "q = (1, 0, 0)": [20, 22, 30, 33, 33, 47, 48, 53, 66, 69, 83, 87, 91, 101, 103, 158, 166, 212, 230, 235, 246, 289, 301, 314], "q = (0, 0, 1/2)": [23, 26, 28, 30, 32, 32, 44, 57, 70, 76, 85, 94, 94, 100, 106, 155, 163, 211, 230, 236, 248, 289, 298, 314], "q = (1/2, 1/2, 0)": [24, 28, 30, 31, 37, 41, 53, 58, 67, 68, 83, 85, 104, 108, 109, 111, 192, 196, 244, 244, 280, 281, 286, 290]}, "dispersion_cm-1": {"(ζ, 0, 0)": {"ζ = 0": [0, 0, 0, 32, 35, 40, 41, 46, 68, 72, 82, 94, 98, 99, 103, 155, 164, 216, 233, 237, 246, 292, 298, 309], "ζ = 1/4*": [8, 11, 17, 32, 34, 40, 40, 46, 68, 73, 82, 93, 98, 99, 103, 156, 164, 216, 233, 237, 246, 292, 298, 310], "ζ = 1/2*": [15, 18, 31, 32, 33, 38, 42, 47, 65, 73, 82, 90, 96, 99, 103, 157, 165, 214, 232, 236, 246, 291, 299, 312], "ζ = 3/4*": [19, 22, 31, 32, 33, 46, 47, 49, 64, 72, 83, 88, 93, 100, 103, 158, 165, 213, 231, 235, 246, 289, 300, 314], "ζ = 1": [20, 22, 30, 33, 33, 47, 48, 53, 66, 69, 83, 87, 91, 101, 103, 158, 166, 212, 230, 235, 246, 289, 301, 314]}, "(0, ζ, 0)": {"ζ = 0": [0, 0, 0, 32, 35, 39, 46, 52, 56, 68, 82, 94, 98, 99, 103, 155, 164, 216, 233, 237, 259, 290, 294, 309], "ζ = 1/4*": [10, 20, 31, 33, 34, 44, 47, 56, 69, 70, 74, 81, 98, 104, 108, 135, 178, 209, 238, 241, 265, 288, 292, 300], "ζ = 1/2*": [20, 28, 31, 32, 35, 49, 50, 57, 63, 70, 83, 87, 104, 108, 110, 110, 192, 196, 243, 245, 279, 282, 286, 290], "ζ = 3/4*": [21, 24, 27, 33, 34, 49, 50, 64, 69, 69, 73, 79, 98, 104, 105, 140, 179, 206, 237, 239, 257, 287, 296, 304], "ζ = 1": [20, 22, 30, 33, 33, 47, 48, 53, 66, 69, 83, 87, 91, 101, 103, 158, 166, 212, 230, 235, 246, 289, 301, 314]}, "(0, 0, ζ)": {"ζ = 0": [0, 0, 0, 32, 35, 40, 43, 46, 68, 70, 82, 94, 98, 100, 103, 155, 164, 216, 233, 237, 246, 293, 296, 309], "ζ = 1/8*": [8, 8, 16, 32, 34, 39, 43, 47, 67, 73, 82, 94, 98, 100, 103, 156, 163, 216, 233, 237, 246, 293, 296, 310], "ζ = 1/4*": [16, 16, 27, 32, 32, 37, 42, 50, 66, 76, 83, 94, 96, 100, 104, 156, 163, 214, 232, 237, 247, 291, 296, 312], "ζ = 3/8*": [21, 23, 29, 31, 32, 34, 43, 55, 68, 77, 84, 94, 95, 100, 105, 155, 163, 212, 231, 236, 248, 290, 297, 313], "ζ = 1/2": [23, 26, 28, 30, 32, 32, 44, 57, 70, 76, 85, 94, 94, 100, 106, 155, 163, 211, 230, 236, 248, 289, 298, 314]}}, "density_of_states": {"bin_width_cm-1": 20, "percent_of_modes": [4, 17, 10, 13, 9, 10, 2, 2, 2, 3, 3, 5, 6, 2, 10, 2]}, "mean_frequency_cm-1": 127, "mean_frequency_by_element_cm-1": {"Tl": 37, "Fe": 214, "Se": 129}, "debye_temperature_of_the_mean_frequency_K": 243, "widest_gap_cm-1": 14, "branch_groups": [{"branches": 18, "range_cm-1": [0, 216], "kinetic_energy_percent": {"Se": 57, "Tl": 33}}, {"branches": 6, "range_cm-1": [230, 314], "kinetic_energy_percent": {"Fe": 70, "Se": 30}}], "zero_point_energy_meV_per_atom": 23.6, "vibrational_free_energy_meV_per_atom": {"50 K": 21, "100 K": 12, "200 K": -19, "298 K": -61, "600 K": -235, "1000 K": -525}, "vibrational_entropy_J_per_K_mol_atoms": {"50 K": 11.6, "100 K": 22.3, "200 K": 36.7, "298 K": 46.0, "600 K": 63.0, "1000 K": 75.7}, "isochoric_heat_capacity_J_per_K_mol_atoms": {"50 K": 12.7, "100 K": 18.4, "200 K": 22.6, "298 K": 23.8, "600 K": 24.6, "1000 K": 24.8}, "isochoric_specific_heat_at_298_K_J_per_g_K": 0.228, "mean_on_site_force_constant_N_per_m": {"Tl": 20, "Fe": 178, "Se": 104}, "rms_displacement_along_one_axis_at_298_K_Å": {"Tl": 0.216, "Fe": 0.132, "Se": 0.152}, "rms_displacement_along_one_axis_at_0_K_Å": {"Tl": 0.052, "Fe": 0.047, "Se": 0.05}, "rms_displacement_by_axis_at_298_K_Å": {"Tl": {"a": 0.206, "b": 0.23, "c": 0.24}, "Fe": {"a": 0.141, "b": 0.108, "c": 0.146}, "Se": {"a": 0.155, "b": 0.14, "c": 0.161}}}, "ground_state": {"method": "r²SCAN+rVV10", "program": "dft", "energy_above_hull_meV_per_atom": 0, "magnetic_order": "antiferromagnetic"}, "notes_on_the_results": {"notes": ["The optical frequencies at Γ are without the shift of the longitudinal modes, which takes none above the highest.", "The zone's boundary is listed only where a wave doubles the cell. The softest mode there has 77% of its kinetic energy on Tl and 20% on Se. Tl moves furthest.", "The forces are those of its calculated antiferromagnetic order at 0 K."]}, "run_times": {"this_property": ["r²SCAN+rVV10 single point, 65 runs (spin-polarised): from 22 s (16 atoms, 128 k-points) to 1.7 min (32 atoms, 64 k-points) on 16 vCPUs (AMD EPYC), summing to 69 min.", "PBEsol+U single point (16 atoms, 30 k-points, spin-polarised): 16 s on 4 vCPUs (AMD EPYC).", "PBEsol+U single point (16 atoms, 192 k-points, spin-polarised): 23 s on 16 vCPUs (AMD EPYC).", "PBEsol+U relaxation, 2 runs (16 atoms, spin-polarised): 15 s (98 k-points, 2 steps) and 22 s (48 k-points, 7 steps) on 16 vCPUs (AMD EPYC).", "PBEsol+U single point with band energies, 2 runs (16 atoms, 98 k-points, spin-polarised): 24 s (bands at 40 k-points) and 26 s (bands at 104 k-points) on 16 vCPUs (AMD EPYC).", "PBEsol+U DFPT permittivity and Born charges with their ground state (16 atoms, 64 k-points, further k-points of its own for the field's response, spin-polarised): 1.8 min on 16 vCPUs (AMD EPYC).", "phonopy, phonon spectrum and thermal properties from given force constants (8 atoms): 3 s on 4 vCPUs (AMD EPYC).", "phonopy, phonon density of states from given force constants (8 atoms): 2 s on 4 vCPUs (AMD EPYC).", "phonopy, phonon dispersion from given force constants (8 atoms): 2 s on 4 vCPUs (AMD EPYC).", "Together these used 19 vCPU-hours."]}}